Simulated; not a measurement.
{"formula": "CuI", "space_group": "F-43m", "property": "the gap and the moments in a hybrid functional", "method": {"name": "a hybrid functional, starting from the crystal as relaxed in r²SCAN+rVV10", "program": "dft", "settings": {"hybrid": "PBE0"}, "run_in": "PBE0", "as_run": ["The DFT code calculated the crystal as relaxed in r²SCAN+rVV10, with no atom moved, in PBE0, which has 25% exact exchange at every range, with the rest of exchange and correlation from PBE."], "in_general": "Bands and any moments are made self-consistent in the hybrid from the ground state's magnetic order, with atoms held and without spin–orbit coupling. The less a crystal screens, the more exact exchange it needs. In our tests against 125 nonmagnetic solids' measured gaps, HSE06 was mostly nearer where PBE0 gave under 5 eV, which averaged 0.5 too wide. PBE0 was nearer above. Beyond 6.5 eV both fell short. The DFT code gives the levels and the moments, and our own scripts find the band edges among them.", "caveats": ["Spin–orbit coupling, which is left out, may narrow this gap. In our tests on 207 iodides, pooled over methods from PBE and r²SCAN to hybrids and G₀W₀, it took 0.2 eV off the gap in the median, and up to 0.5."]}, "notes": ["The DFT code calculated the crystal as relaxed in r²SCAN+rVV10, with no atom moved, in PBE0, which has 25% exact exchange at every range, with the rest of exchange and correlation from PBE."], "values": {"band_gap_by_PBE0_in_eV": 3.38}, "structure": {"cell": {"a": 5.981}, "sites": [["Cu", "4a", 0, 0, 0], ["I", "4c", 0.25, 0.25, 0.25]], "relaxed_in": "r²SCAN+rVV10", "starting_structure": "a measured one from the Crystallography Open Database"}, "notes_on_the_results": {"notes": ["Band gap (PBE0): 3.38 eV, direct, at Γ. Spin–orbit coupling, which is left out, may narrow this gap. In our tests on 207 iodides, pooled over methods from PBE and r²SCAN to hybrids and G₀W₀, it took 0.2 eV off the gap in the median, and up to 0.5. r²SCAN+rVV10's own gap is 1.67 eV, and direct."]}, "run_times": {"this_calculation": ["PBE0 single point with band energies (2 atoms, 6×6×6 k-mesh, bands at 1 k-point): 4 s on 16 vCPUs (Intel Xeon)."]}}